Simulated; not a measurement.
{"formula": "Y6ScIn5", "space_group": "Immm", "property": "Bader charges", "method": {"name": "r²SCAN, with Bader's analysis of the density", "program": "our DFT code", "known_error": "In our tests on over 100 crystals, our DFT code's and VASP's mean charges of an element differed by 0.01 e in the median, and by about 0.3 e at most, in perchlorates, where our DFT code's match a calculation with all the electrons."}, "notes": ["Sites are numbered by element in the order of the structure's list, and are given only where an element's atoms differ by 0.05 e or more.", "A Bader charge is not an oxidation state: in a salt it's usually smaller, and in an alloy it also counts how the atoms share the space.", "Our own script averages the atoms' charges, and gives any maximum of the density on a bond between two like atoms of a non-metal or metalloid to those atoms.", "Electrons between the atoms, as in an electride, count as an atom's unless the density has a maximum there.", "The remaining notes are on the crystal's structure and ground state.", "r²SCAN can give a metal moments that are too large, or that the real one lacks, and can choose the wrong order."], "caution": "The crystal's structure or ground state is in some doubt; see the notes after the results.", "structure": {"cell": {"a": 5.236, "b": 7.776, "c": 15.87}, "sites": [["Y", "4g", 0, 0.265, 0], ["Y", "8l", 0, 0.244, 0.3299], ["Sc", "2b", 0, 0.5, 0.5], ["In", "2c", 0.5, 0.5, 0], ["In", "4i", 0, 0, 0.1506], ["In", "4j", 0.5, 0, 0.3312]], "relaxed_in": "r²SCAN", "starting_structure": "a calculated one from the Alexandria database"}, "values": {"mean_charges_e": {"Y": 1.33, "Sc": 0.58, "In": -1.72}, "charges_of_unlike_sites_e": {"Y1": 1.3, "Y2": 1.35, "In1": -1.66, "In2": -1.88, "In3": -1.58}, "mean_basin_volumes_Å3": {"Y": 19.4, "Sc": 20.5, "In": 37.3}}, "ground_state": {"method": "r²SCAN", "program": "our DFT code", "energy_above_hull_meV_per_atom": 67, "magnetic_order": "antiferromagnetic", "kind_of_order_is_decided_in_this_method": false}, "notes_on_the_results": {"notes": ["The remaining notes are on the crystal's structure and ground state.", "The magnetic order is undecided, since the lowest states are too close to rank with confidence.", "In its magnetic order, a distortion shifts atoms by up to 0.06 Å, which is averaged out in the structure that is given."]}, "run_times": {"this_property": ["Our DFT code, r²SCAN single point with Bader charges (48 atoms, 144 k-points, spin-polarised): 16 min on 16 vCPUs (AMD EPYC)."]}}